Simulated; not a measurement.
{"formula": "RbCdCl3", "space_group": "Pnma", "property": "point defect", "of": {"defect": "S on Cl's site", "site": ["Cl", "4c", 0.4737, 0.25, 0.1012]}, "method": {"name": "r²SCAN+rVV10 supercell at one k-point, searched from several starting structures in PBEsol, corrected for its size, and set against HSE06's band edges", "program": "VASP 6.6.1, with our DFT code for the band edges and the permittivity, and pydefect 0.10.1 for the correction", "known_error": "Twenty-four acceptors' levels were 0.26 eV from measured ones on average, and mostly too deep; formation energies were 0.5 eV off for Schottky and Frenkel pairs, nearly all in halides, and a like calculation of neutral oxygen vacancies was 0.8 eV off."}, "notes": ["Charges from +3 to −1 were calculated, in a supercell of 60 atoms whose images lie 9.7 Å apart. There, at one mean-value k-point, away from Γ, VASP relaxed 20 defect structures with PBEsol, and then, with r²SCAN+rVV10, the best at each charge that the defect held. A relaxation stops, often at its first step in the second functional, once it is predicted to gain under 4 meV more in the first or 8 meV in the second, and that gain is counted. One that runs out of steps may have up to 50 meV left. The size correction (after Kumagai and Oba) uses a static permittivity of 5.5 to 7.6 by axis. Of three sites it is on the one that is lowest at a charge of −1, by 0.57 and 1.14 eV in PBEsol. Its other charges were started only there, and on another site its levels may differ.", "The remaining notes are on the crystal's structure and ground state.", "The gap of a halide in r²SCAN+rVV10 is typically 25 to 35% too narrow, by our tests."], "caution": "Some of these results are doubtful; see the notes after them.", "values": {"host_band_gap_eV": 5.12, "stable_charges": [3, 1, 0, -1], "transition_levels": [{"charges": "+3/+1", "above_valence_band_eV": 0.67, "below_conduction_band_eV": 4.45}, {"charges": "+1/0", "above_valence_band_eV": 1.6, "below_conduction_band_eV": 3.52}, {"charges": "0/-1", "above_valence_band_eV": 1.99, "below_conduction_band_eV": 3.13}], "formation_energy_with_fermi_level_at_valence_band_top_eV": {"+3": -1.54, "+2": -0.66, "+1": -0.21, "0": 1.4, "-1": 3.39}, "formation_energy_with_fermi_level_in_mid_gap_eV": 0.83, "growth_for_these_energies": {"favours_the_defect": "most", "chemical_potentials_from_elements_at_0_K_eV": {"S": 0.0, "Cl": -1.48}, "in_equilibrium_with": ["elemental S", "solid CdS from the Materials Project", "solid Rb₄CdCl₆ from the Materials Project"]}, "unpaired_electrons": {"+3": 0, "+1": 0, "0": 1, "-1": 0}, "capture_of_a_carrier": {"charge_before": 0, "captures": "electron", "zero_phonon_line_eV": 3.13, "relaxation_energy_eV": 1.07, "mean_phonon_energy_meV": 21, "huang_rhys_factor": 50.5, "classical_barrier_to_nonradiative_capture_eV": 0.99, "emission_peak_if_radiative_eV": 2.06, "emission_width_at_300_K_eV": 0.57}}, "structure": {"cell": {"a": 8.882, "b": 4.017, "c": 14.893}, "sites": [["Rb", "4c", 0.0745, 0.25, 0.1736], ["Cd", "4c", 0.334, 0.25, 0.9434], ["Cl", "4c", 0.2125, 0.25, 0.7909], ["Cl", "4c", 0.331, 0.25, 0.5043], ["Cl", "4c", 0.4737, 0.25, 0.1012]], "relaxed_in": "r²SCAN+rVV10", "starting_structure": "a measured one from the Crystallography Open Database"}, "ground_state": {"method": "r²SCAN+rVV10", "program": "our DFT code", "energy_above_hull_meV_per_atom": 0, "magnetic_order": "none"}, "notes_on_the_results": {"notes": ["Aligned by the mean electrostatic potential, HSE06's valence-band top lies 0.54 eV below r²SCAN+rVV10's, and its conduction-band bottom 0.26 eV above r²SCAN+rVV10's, whose gap is 4.31 eV with the supercell's settings. Unless it is said below, a deep level stays put while those edges move, so its depth changes by that edge's shift.", "The level (+3/+1) takes more than one electron at once (negative U), and there the charge +2 lies 0.21 eV higher.", "At a charge of −1, it has 3 Cd at 2.49 to 2.54 Å and 2 Rb at 3.40 to 3.57 Å, where Cl had 3 Cd at 2.66 to 2.72 Å and 2 Rb at 3.47 to 3.71 Å. At a charge of 0, with one unpaired electron and 71% of the atoms' spin on one S, it has 3 Cd at 2.57 to 2.64 Å and 1 Rb at 3.59 Å, where Cl had 3 Cd at 2.66 to 2.72 Å and 2 Rb at 3.47 to 3.71 Å (of which 1 Rb is now 3.93 Å away). At a charge of +1, it has 1 Cl at 2.07 Å, 2 Cd at 2.51 to 2.75 Å and 1 Rb at 3.42 Å, where Cl had 3 Cd at 2.66 to 2.72 Å and 2 Rb at 3.47 to 3.71 Å (of which 1 Rb is now 4.14 Å away and 1 Cd is now 4.14 Å away), and lies 1.1 Å off the site. At a charge of +3, it has 2 Cl at 2.03 Å and 1 Rb at 3.27 Å, where Cl had 3 Cd at 2.66 to 2.72 Å and 2 Rb at 3.47 to 3.71 Å (of which 1 Rb is now 3.96 Å away and 3 Cd are now 3.38 to 4.70 Å away), and lies 1.6 Å off the site, and 2 Cl atoms have moved 0.7 Å off their sites.", "At a charge of 0 the defect can capture an electron from the conduction-band bottom, which frees 3.13 eV. The atoms then move, by 5.7 amu^½ Å in mass-weighted distance, and give 1.07 eV to phonons, so the emission peaks at 2.06 eV. Of that relaxation, 0.31 eV is the correction for the cell's size, mostly for the ions' polarisation beyond it. The motion and its forces are only those within the cell. By the forces that set off that motion, the phonons' mean energy is 21 meV, and so the Huang–Rhys factor is 50. That makes the band 0.35 eV wide at half its height in the cold, and 0.57 eV at 300 K. The two states' parabolas cross 0.99 eV up, which is the classical barrier to capture without light. Any error in HSE06's gap passes into these energies. Stiff modes rule the phonons' mean energy, so the Huang–Rhys factor is a lower bound. The electron is taken from its band's edge, though by this method it first traps itself in this crystal, by 0.42 eV, which would lower the zero-phonon line by as much. In our tests in GaN, this method's emission peaks were 0.15 to 0.9 eV too low.", "Cl₂ is taken as no richer than at 1000 K and 1 bar, and all else is at 0 K. With the Fermi level less than 0.51 eV above the valence-band top, or less than 1.73 eV below the conduction-band bottom, its energy is below zero, so it would form until it had pushed the Fermi level back.", "The size correction reaches 1.8 eV, so the energy at a charge of +3 is less sure. By this method, the last hole at a charge of +3 is bound hardly more deeply, if at all, than one that traps itself in the perfect crystal, which gains 0.77 eV with its self-interaction avoided. So it may belong or pass to the host, and that charge may not be stable. Only the nearest neighbours are listed, so longer bonds may be left out. HSE06 often makes so wide a gap too narrow, by a few tenths of an eV or, in the widest, by over 2 eV, so levels may lie further from one edge or both than is given, and one just inside the true gap may be missed. The edges' error also passes into the formation energies of charged states, and of those with a shallow or localised carrier.", "The remaining notes are on the crystal's structure and ground state.", "Learned potentials relaxed some other structures of this formula and put them higher, and DFT didn't calculate them, so one may still be lower."]}, "run_times": {"this_property": ["Our DFT code, r²SCAN single point, 2 runs (20 atoms): 18 s (20 k-points) and 30 s (84 k-points) on 4 vCPUs (AMD EPYC).", "Our DFT code, r²SCAN single point with band energies, 2 runs (20 atoms, 20 k-points): 10 s (bands at 22 k-points) and 18 s (bands at 61 k-points) on 16 vCPUs (AMD EPYC).", "Our DFT code, HSE06 single point with band energies (20 atoms, 18 k-points, bands at 2 k-points): 2.5 min on 16 vCPUs (AMD EPYC).", "Our DFT code, r²SCAN single point with band energies (20 atoms, 32 k-points, bands at 4 k-points): 23 s on 4 vCPUs (AMD EPYC).", "Our DFT code, r²SCAN DFPT Γ-point phonons, permittivity and Born charges with their ground state (20 atoms, 20 k-points, further k-points of its own for the field's response): 61 s on 16 vCPUs (AMD EPYC).", "pydefect, finite-size charge corrections, 23 runs: 2 to 3 s each on 4 vCPUs, summing to 52 s.", "Its runs, timed or not, include those on the perfect crystal, and any on an element, but not those behind its hull of competing phases."]}}